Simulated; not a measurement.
{"formula": "CrSiF6", "space_group": "P-1", "property": "dielectric response", "method": {"name": "r²SCAN+U (U = 1 eV on Cr) finite displacements for the vibrations and the Born charges, by forces and Berry phases, and HSE06 perturbation theory for the electronic permittivity, at 0 K, in its magnetic order", "program": "dft", "known_error": "In our tests of this method on magnetic insulators in which HSE06 gave a value, most of them with a U, the electronic permittivity was typically 5% from the measured one (12 crystals, whose mean errors reached 10%), and the static one typically 7% (15, many measured at room temperature, whose mean errors reached 21%)."}, "notes": ["Perturbation theory here doesn't take r²SCAN with spin, so the electronic permittivity is HSE06's, on the same structure.", "The indices and the reflectance, at normal incidence, hold well below the gap and above the vibrations, and the polarisability is by Clausius and Mossotti's relation. A single permittivity is a mean over directions, and the single index and the reflectance follow from the mean electronic permittivity. The principal indices are listed lowest first, and the birefringence is their spread.", "Tensors have x along a and y in the plane of a and b, and a Born tensor is that of the atom at its site's listed position, with a row for each direction of the field. An element's sites are numbered in the structure's order.", "The listed frequencies are harmonic, at Γ and transverse, with each degenerate set given once. Stability away from Γ wasn't calculated.", "The remaining notes are on the crystal's structure and ground state.", "In our tests on five chlorides and bromides, the gap in r²SCAN with a U was up to 1.5 eV too narrow. We have tested no fluoride, whose gap may be several eV too narrow.", "r²SCAN+U can choose the wrong magnetic order, or give one to a crystal that really has none."], "caution": "The crystal's structure or ground state is in some doubt; see the notes after the results.", "structure": {"cell": {"a": 4.834, "b": 5.013, "c": 5.143, "alpha": 63.45, "beta": 89.63, "gamma": 61.05}, "sites": [["Cr", "1a", 0, 0, 0], ["Si", "1f", 0.5, 0, 0.5], ["F", "2i", 0.1585, 0.1215, 0.2668], ["F", "2i", 0.2664, 0.1283, 0.7222], ["F", "2i", 0.4265, 0.4043, 0.2934]], "relaxed_in": "r²SCAN+U (U = 1 eV on Cr)", "starting_structure": "a calculated one from the Alexandria database"}, "values": {"static_permittivity": 4.86, "electronic_permittivity": 2.06, "ionic_permittivity": 2.81, "refractive_index": 1.43, "principal_refractive_indices": [1.425, 1.436, 1.442], "birefringence": 0.017, "reflectance_below_the_gap": 0.032, "electronic_polarisability_Å3_per_formula_unit": 5.84, "static_permittivity_tensor": [[4.57, -0.52, 0.34], [-0.52, 4.93, -0.31], [0.34, -0.31, 5.1]], "electronic_permittivity_tensor": [[2.06, 0, 0], [0, 2.04, 0.02], [0, 0.02, 2.07]], "born_charges_e": [{"site": "Cr", "mean": 2.29, "tensor": [[2.35, 0.18, -0.04], [-0.03, 2.16, 0.14], [-0.06, 0.14, 2.37]]}, {"site": "Si", "mean": 3.76, "tensor": [[3.83, -0.38, 0.02], [0.31, 3.58, 0.15], [0.06, 0.16, 3.87]]}, {"site": "F1", "mean": -1.02, "tensor": [[-1.2, -0.2, -0.5], [-0.27, -0.77, -0.23], [-0.52, -0.22, -1.08]]}, {"site": "F2", "mean": -1.01, "tensor": [[-1.12, 0.32, 0.46], [0.24, -0.87, -0.29], [0.45, -0.31, -1.06]]}, {"site": "F3", "mean": -0.99, "tensor": [[-0.77, -0.02, 0.06], [-0.11, -1.23, 0.38], [0.07, 0.38, -0.99]]}], "infrared_active_frequencies_cm-1": [168, 220, 244, 255, 305, 343, 458, 514, 526, 650, 654, 793], "permittivity_that_each_adds": [0.87, 0.24, 0.22, 0.03, 0.23, 0.24, 0.06, 0.03, 0.07, 0.31, 0.33, 0.18], "other_optical_frequencies_cm-1": [104, 133, 191, 382, 397, 411, 438, 507, 699], "highest_polar_longitudinal_frequency_cm-1": 902}, "ground_state": {"method": "r²SCAN+U", "program": "dft", "energy_above_hull_meV_per_atom": 0, "magnetic_order": "ferromagnetic", "kind_of_order_is_decided_in_this_method": false}, "notes_on_the_results": {"notes": ["Of the 2.81 that the ions add to the mean permittivity, 0.87 comes from the vibration at 168 cm⁻¹ (kinetic energy 71% Cr and 26% F), 0.33 from that at 654 cm⁻¹ (50% Si and 50% F) and 0.31 from that at 650 cm⁻¹ (55% F and 45% Si). The polar vibrations' mean frequency, weighted by what each adds and taken over inverse squares, is 245 cm⁻¹.", "The lowest optical vibration's kinetic energy is 100% F, and the highest one's 59% Si and 41% F.", "The structure's symmetry forbids piezoelectricity.", "For comparison, the crystal was relaxed again and calculated wholly in PBEsol, with a U of 2.8 eV on Cr. Its volume there is 3.0% larger. Its gap on the k-mesh is then 2.39 eV. That gives a mean electronic permittivity of 2.20 and a static one of 5.19, with the lowest vibration at 89 cm⁻¹. That relaxation, and any run in PBEsol with phonons or Berry phases, count in this record's times, but not in its values.", "The remaining notes are on the crystal's structure and ground state.", "The lowest calculated mixture of competing phases rests on the fitted energy of Cr, with which that metal's compounds are usually off by 0.1 eV for each of its atoms, and seldom by over 0.3. Alloys and other metal-rich compounds of Cr are left out in r²SCAN+U, and one of them might lower the mixture.", "The magnetic order is undecided, since the lowest states are too close to rank with confidence.", "The gap depends on the order: in r²SCAN+U and on the same k-points, another state, with opposed spins and no net moment, has a gap that is 0.07 eV wider."]}, "run_times": {"this_property": ["r²SCAN+U finite-difference Γ-point phonons with their ground state (8 atoms, 180 k-points, spin-polarised): 57 s on 16 vCPUs (AMD EPYC).", "r²SCAN+U single point with Berry-phase polarisation, 25 runs (8 atoms, 6×6×6 k-mesh, spin-polarised): 5 to 30 s each on 16 vCPUs, summing to 5.4 min.", "HSE06 single point (8 atoms, 48 k-points, spin-polarised): 42 s on 16 vCPUs (Intel Xeon).", "HSE06 DFPT permittivity and Born charges with their ground state (8 atoms, 48 k-points, further k-points of its own for the field's response, spin-polarised): 3.3 min on 16 vCPUs (Intel Xeon).", "PBEsol+U single point, 4 runs (8 atoms, spin-polarised): from 6 s (48 k-points, light settings) to 8 s (120 k-points) on 4 vCPUs (AMD EPYC), summing to 27 s.", "PBEsol+U single point (8 atoms, 432 k-points, spin-polarised): 10 s on 16 vCPUs (AMD EPYC).", "PBEsol+U search for the lowest filling of the orbitals, 2 runs (8 atoms, 3×3×3 k-mesh, spin-polarised, light settings): 3 to 4 s each on 4 vCPUs (AMD EPYC).", "PBEsol+U relaxation (8 atoms, 120 k-points, spin-polarised, 8 steps): 11 s on 16 vCPUs (AMD EPYC).", "PBEsol+U single point with band energies, 2 runs (8 atoms, 432 k-points, spin-polarised): 10 s (bands at 23 k-points) and 15 s (bands at 324 k-points) on 16 vCPUs (AMD EPYC).", "PBEsol+U DFPT Γ-point phonons, permittivity and Born charges with their ground state (8 atoms, 180 k-points, further k-points of its own for the field's response, spin-polarised): 84 s on 16 vCPUs (Intel Xeon).", "Together these used 3.4 vCPU-hours."]}}